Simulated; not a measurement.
{"formula": "CsLi2HoI6", "space_group": "R-3", "property": "effective masses", "method": {"name": "r²SCAN+rVV10 without spin–orbit coupling or phonons, as the bare bands' conductivity masses, averaged over each edge's carriers at 300 K", "program": "Our DFT code and BoltzTraP2 26.3.1", "known_error": "We have no test with 4f electrons in the core, and in our tests against HSE06 with spin–orbit coupling, r²SCAN's mean masses were 8% off for the electrons of 12 semiconductors and 13% off for the holes of nine, which were mostly too light."}, "notes": ["A carrier's mass is the harmonic mean over directions.", "The distance to the next band is the least at one k-point, among the states within 0.1 eV of the edge.", "Spin–orbit coupling on its heavy atoms can change the masses markedly.", "Real 4f levels, which are left out, can lie within the gap, and then take the place of a band edge.", "Spin–orbit coupling splits a degenerate valence top, and can make the holes' density-of-states mass lighter.", "Values are capped at 50 mₑ. A heavier mass is only rough, and the interpolation's noise can make it far too light.", "Coordinates of k are in the reciprocal axes of the conventional cell.", "The remaining notes are on the crystal's structure and ground state.", "Ho is calculated as trivalent, with its 4f electrons held in the core, so their moment and levels are left out. Its PAW file is pslibrary's, regenerated with an added f projector that was set by agreement with VASP.", "The gap in r²SCAN+rVV10 is usually too narrow, but the 4f levels that are left out, above all Pr's and Tb's, can really lie inside a wide gap, and make the real one narrower still.", "With spin–orbit coupling a gap in r²SCAN+rVV10 is usually too narrow, so it needn't be nearer the real one than the gap without.", "The ground state's values with spin–orbit coupling are our DFT code's without it, plus the changes that VASP finds in r²SCAN, since our DFT code can't add it with our PAW files that hold 4f electrons in the core."], "caution": "The crystal's structure or ground state is in some doubt; see the notes after the results.", "structure": {"cell": {"a": 7.437, "c": 27.358}, "sites": [["Cs", "3a", 0, 0, 0], ["Li", "6c", 0, 0, 0.1671], ["Ho", "3b", 0, 0, 0.5], ["I", "18f", 0.0024, 0.3393, 0.8956]], "relaxed_in": "r²SCAN+rVV10", "starting_structure": "a calculated one from the Alexandria database"}, "values": {"electron_mass_mₑ": 2.0, "electron_masses_by_direction_mₑ": {"in the ab plane": 1.4, "along c": 13}, "electron_density_of_states_mass_mₑ": 5.4, "effective_density_of_conduction_states_at_300_K_per_cm3": 3.1e+20, "conduction_bottom_at": "zone-boundary point k = (0, 0.5, 1)", "distance_to_the_next_conduction_band_eV": 0.01, "hole_mass_mₑ": 1.9, "hole_masses_by_direction_mₑ": {"in the ab plane": 1.2, "along c": "over 50"}, "hole_density_of_states_mass_mₑ": 4.5, "effective_density_of_valence_states_at_300_K_per_cm3": 2.4e+20, "valence_top_at": "Γ", "distance_to_the_next_valence_band_eV": 0.0}, "ground_state": {"method": "r²SCAN+rVV10", "program": "our DFT code", "energy_above_hull_meV_per_atom": 29, "magnetic_order_without_4f_moments": "none"}, "notes_on_the_results": {"notes": ["Holes, whose edge lies at Γ: 1.25 mₑ in the ab plane and 240 along c, with a harmonic mean of 1.86. Their density-of-states mass, with all bands and valleys, is 4.51 mₑ. Two bands meet at the edge, to within 5 meV.", "The remaining notes are on the crystal's structure and ground state.", "The ground state's band edges weren't searched for again with spin–orbit coupling, so its gap with that may be too wide."]}, "run_times": {"this_property": ["Our DFT code, r²SCAN+rVV10 single point with band energies, 5 runs (10 atoms, 25 k-points): from 4 s (bands at 35 k-points) to 50 s (bands at 320 k-points) on 16 vCPUs, summing to 96 s.", "Our DFT code, r²SCAN+rVV10 single point with band energies (10 atoms, 25 k-points, bands at 1 k-point): 13 s on 4 vCPUs (Intel Xeon).", "BoltzTraP2, band interpolation and Boltzmann transport (10 atoms, 7 bands, 524 irreducible k-points): 4 s on 4 vCPUs (Intel Xeon).", "Together these used 27 vCPU-minutes."]}}